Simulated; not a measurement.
{"formula": "Li2SrPaF8", "space_group": "I-4", "property": "relaxed structure and formation energy", "method": {"name": "r²SCAN", "program": "dft", "known_error": "On compounds of Pa to Cm in our tests, with or without rVV10, it missed over 50 measured formation enthalpies by 0.07 to 0.08 eV per atom and 147 volumes by 2.2% on average. Its competing phases and elements may have used any of our builds. Put on one zero, their energies agreed within 0.13 meV per atom in nine of ten, but about one magnetic run in fifty ended in another state."}, "notes": ["A learned potential took the relaxation's first steps, and DFT finished it. No distortion of lower symmetry was looked for, except any that an order of spins or orbitals brings, so the crystal may be unstable against one.", "The values with spin–orbit coupling rest on a further run, with no atom moved and the spins started along c. All the others leave it out. With Pa to Cm we haven't tested the coupling's effect on the formation energy against measurement, and it can differ much between functionals and between programs.", "The hull is built from a list of measured and predicted phases of these elements, in the same method. Most of those were relaxed by a learned potential and then loosely by DFT, which in a few left the potential's cell as it was.", "In our tests the cohesive energies of Th to Cm missed by up to 1 eV per atom.", "A label such as Li1 counts that element's sites, in the structure's order.", "The formation energy is relative to bcc Li, fcc Sr (ferromagnetic in r²SCAN, unlike the real metal; the moments lower that metal by about 8 meV per Sr atom), tetragonal Pa and F₂ molecules.", "Our list of phases has no other structure of this formula, so none was compared.", "Few compounds of Pa have been made, so a missing competing phase is likelier than usual.", "A partly filled 5f shell has several states in r²SCAN, and a calculation can end in one that is up to 0.1 eV per atom above the lowest, with another gap and another ranking of the magnetic orders.", "The moments on protactinium are the spins alone, without the orbital moment, which opposes the spin and is usually as large or larger. The real moments on protactinium, and their order, may be quite different, or they may vanish.", "Protactinium has no stable isotope, so this crystal is radioactive.", "With spin–orbit coupling a gap in r²SCAN is usually too narrow, so it needn't be nearer the real one than the gap without.", "r²SCAN can choose the wrong magnetic order, or give one to a crystal that really has none."], "caution": "Some of these results are doubtful; see the notes after them.", "values": {"formation_energy_eV_per_atom": -3.86, "energy_above_hull_meV_per_atom": 0, "cohesive_energy_eV_per_atom": 5.39, "band_gap_eV": 1.02, "gap_is_direct": true, "least_direct_gap_eV": 1.02, "density_g_per_cm3": 5.02, "volume_Å3_per_atom": 13.36, "magnetic_order": "ferromagnetic", "kind_of_order_is_decided_in_this_method": false, "net_moment_μB_per_formula_unit": 1.0, "formation_energy_with_spin_orbit_eV_per_atom": -3.859, "band_gap_with_spin_orbit_eV": 0.88, "dimensions_of_bonding": 3, "is_polar": false, "nearest_neighbours_Å": {"Li–F": 1.89, "Pa–F": 2.28, "Sr–F": 2.46}, "neighbours": {"Li1": "4 F at 1.90 Å [LiF₄ tetrahedron, angles 106 to 117°]", "Li2": "4 F at 1.89 Å [LiF₄, with angles of 101 and 129°]", "Sr": "8 F (4 at 2.46 and 4 at 2.52 Å) [SrF₈ triangular dodecahedron]", "Pa": "8 F (4 at 2.28 and 4 at 2.35 Å) [PaF₈ triangular dodecahedron]", "F1": "1 Li at 1.90 Å, 1 Pa at 2.35 Å and 1 Sr at 2.46 Å", "F2": "1 Li at 1.89 Å, 1 Pa at 2.28 Å and 1 Sr at 2.52 Å"}, "shortest_distances_of_other_pairs_Å": {"Li–Sr": 3.74, "Li–Pa": 3.74, "Li–Li": 3.9, "Sr–Pa": 3.9}, "lowest_mixture_of_other_formulas": [{"formula": "Sr5Pa3F22", "space_group": "P2_12_12", "share_of_atoms": 0.5, "formation_energy_eV_per_atom": -4.217, "structure_is_by_analogy": true}, {"formula": "Li2PaF6", "space_group": "P-31m", "share_of_atoms": 0.3, "formation_energy_eV_per_atom": -3.724, "structure_is_from": "OQMD"}, {"formula": "LiF", "space_group": "Fm-3m", "share_of_atoms": 0.2, "formation_energy_eV_per_atom": -3.171, "structure_is_from": "the Materials Project"}], "energy_above_that_mixture_meV_per_atom": 0}, "structure": {"cell": {"a": 5.289, "c": 11.462}, "sites": [["Li", "2a", 0, 0, 0], ["Li", "2c", 0, 0.5, 0.25], ["Sr", "2b", 0, 0, 0.5], ["Pa", "2d", 0, 0.5, 0.75], ["F", "8g", 0.1397, 0.2731, 0.9137], ["F", "8g", 0.1624, 0.7788, 0.3203]], "relaxed_in": "r²SCAN", "before_relaxation": {"source": "a calculated one from the Alexandria database", "space_group": "I-4", "cell": {"a": 5.382, "c": 11.533}, "sites": [["Li", "2a", 0, 0, 0], ["Li", "2c", 0, 0.5, 0.25], ["Sr", "2b", 0, 0, 0.5], ["Pa", "2d", 0, 0.5, 0.75], ["F", "8g", 0.1423, 0.2758, 0.9133], ["F", "8g", 0.1684, 0.7797, 0.3202]]}}, "notes_on_the_results": {"notes": ["The lowest orders that were compared lie within 1 meV per magnetic atom of each other, so in this method the crystal would order only below about 10 K, if at all, unless other pairs of spins couple more strongly.", "Through its 4 F, each Li shares corners with 4 Sr and 4 Pa. Through its 8 F, Sr shares edges with 4 Pa, and corners with 8 Li. Through its 8 F, Pa shares edges with 4 Sr, and corners with 8 Li.", "The magnetic order is undecided, since the lowest states are too close to rank with confidence.", "The band gap is direct, at Γ. Both edges of the gap belong to the majority spin. r²SCAN puts the filled 5f levels of protactinium too high and the empty ones too low, so the real gap may be much wider than r²SCAN's, as it was by 1.5 to 2 eV in our tests of three dioxides."]}, "run_times": {"relaxation_and_ground_state": ["The learned potential PET-MAD, first guess at the structure, which DFT may not use (12 atoms): 16 s on 4 vCPUs (AMD EPYC).", "r²SCAN single point, 10 runs: from 6 s (12 atoms, 75 k-points, light settings) to 39 s (12 atoms, 256 k-points, spin-polarised) on 4 vCPUs (Intel Xeon), summing to 3.1 min.", "r²SCAN single point, 2 runs (24 atoms, spin-polarised): 7 s (36 k-points, light settings) and 22 s (128 k-points) on 16 vCPUs.", "r²SCAN relaxation (12 atoms, 75 k-points, spin-polarised, 6 steps): 6 s on 16 vCPUs (AMD EPYC).", "r²SCAN single point with band energies, 2 runs (12 atoms, 256 k-points, spin-polarised): 13 s (bands at 3 k-points) and 20 s (bands at 81 k-points) on 16 vCPUs (Intel Xeon).", "r²SCAN single point with band energies (12 atoms, 36 k-points, bands at 14 k-points, spin-polarised): 20 s on 4 vCPUs (Intel Xeon).", "r²SCAN+SOC single point with band energies, 2 runs (12 atoms, 36 k-points): 7 s (bands at 14 k-points) and 11 s (with a search for the band edges over many further k-points) on 16 vCPUs.", "Together these used 38 vCPU-minutes."]}}